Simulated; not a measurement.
{"formula": "Ba2CaBi2", "space_group": "Cmc2_1", "property": "point defect", "of": {"defect": "Li on Ca's site"}, "method": {"name": "r²SCAN+rVV10 supercell at one k-point, searched from several starting structures in PBEsol, corrected for its size, and set against HSE06's band edges", "program": "VASP 6.6.1, with our DFT code for the band edges and the permittivity, and pydefect 0.10.1 for the correction", "known_error": "Twenty-four acceptors' levels were 0.26 eV from measured ones on average, and mostly too deep; formation energies were 0.5 eV off for Schottky and Frenkel pairs, nearly all in halides, and a like calculation of neutral oxygen vacancies was 0.8 eV off."}, "notes": ["Charges from +1 to −1 were calculated, in a supercell of 50 atoms whose images lie 13.2 Å apart. There, at one mean-value k-point, away from Γ, VASP relaxed nine defect structures with PBEsol, and then, with r²SCAN+rVV10, the best at each charge that the defect held. A relaxation stops, often at its first step in the second functional, once it is predicted to gain under 4 meV more in the first or 8 meV in the second, and that gain is counted. One that runs out of steps may have up to 50 meV left. The size correction (after Kumagai and Oba) uses a static permittivity of 14.4 to 15.3 by axis.", "The remaining notes are on the crystal's structure and ground state.", "Without spin–orbit coupling, the gap in r²SCAN+rVV10 of a compound of Pb, Bi or Po can be far wider than the real one, as it is in PbTe and Bi₂Te₃.", "With spin–orbit coupling a gap in r²SCAN+rVV10 is usually too narrow, so it needn't be nearer the real one than the gap without."], "caution": "Some of these results are doubtful; see the notes after them.", "structure": {"cell": {"a": 5.169, "b": 19.292, "c": 8.694}, "sites": [["Ba", "4a", 0, 0.0361, 0], ["Ba", "4a", 0, 0.2018, 0.3338], ["Ca", "4a", 0, 0.404, 0.1521], ["Bi", "4a", 0, 0.1762, 0.7428], ["Bi", "4a", 0, 0.438, 0.7903]], "relaxed_in": "r²SCAN+rVV10", "starting_structure": "a calculated one from the Alexandria database"}, "values": {"host_band_gap_eV": 1.36, "stable_charges": [0, -1], "transition_levels": [{"charges": "0/-1", "above_valence_band_eV": 0.06, "below_conduction_band_eV": 1.31, "kind": "probably a shallow acceptor"}], "formation_energy_with_fermi_level_at_valence_band_top_eV": {"0": 1.24, "-1": 1.29}, "formation_energy_with_fermi_level_in_mid_gap_eV": 0.61, "growth_for_these_energies": {"favours_the_defect": "most", "chemical_potentials_from_elements_at_0_K_eV": {"Li": -0.66, "Ca": -0.9}, "in_equilibrium_with": ["solid Ba₃Bi₂ (structure by analogy)", "solid BaCa₂Bi₂ (structure by analogy)", "solid Ba₄Bi₃ (structure by analogy)", "solid LiBaBi (structure by analogy)"]}, "unpaired_electrons": {"0": 1, "-1": 0}}, "ground_state": {"method": "r²SCAN+rVV10", "program": "our DFT code", "energy_above_hull_meV_per_atom": 1, "magnetic_order": "none"}, "notes_on_the_results": {"notes": ["Aligned by the mean electrostatic potential, HSE06's valence-band top lies 0.15 eV below r²SCAN+rVV10's, and its conduction-band bottom 0.11 eV above r²SCAN+rVV10's, whose gap is 1.11 eV with the supercell's settings. These values leave out spin–orbit coupling, which narrows the ground state's gap by 0.37 eV. Unless it is said below, a deep level stays put while those edges move, so its depth changes by that edge's shift.", "At a charge of 0 the hole has a wide orbital made of the band's own states, so that hole's energy is counted from the valence-band top, and moves with it from r²SCAN to HSE06.", "At a charge of −1, it has 4 Bi at 2.99 to 3.32 Å, where Ca had 4 Bi at 3.11 to 3.28 Å. At a charge of 0, with one unpaired electron and 52% of the atoms' spin on six Bi, it has 4 Bi at 2.96 to 3.29 Å, where Ca had 4 Bi at 3.11 to 3.28 Å.", "These energies put the crystal 1 meV per atom above its competing phases of other formulas, which is within the functional's error, so it is taken as level with them, which narrows the chemical potentials' range or fixes them.", "With the Fermi level at the valence-band top, the formation energy is 1.39 eV at a charge of +1. By these runs that charge is never stable, and in a larger cell the defect may not keep it.", "With the Fermi level less than 0.07 eV below the conduction-band bottom its energy is below zero, so it would form until it had pushed the Fermi level back.", "The level (0/−1) is probably shallow, since nearly all of its depth is the correction for the cell's size. Only the nearest neighbours are listed, so longer bonds may be left out."]}, "run_times": {"this_property": ["Our DFT code, r²SCAN single point, 2 runs (10 atoms): 14 s (24 k-points) and 33 s (120 k-points) on 4 vCPUs (AMD EPYC).", "Our DFT code, r²SCAN single point with band energies, 2 runs (10 atoms, 24 k-points): 16 s (bands at 8 k-points) and 36 s (bands at 49 k-points) on 4 vCPUs (AMD EPYC).", "Our DFT code, HSE06 single point with band energies (10 atoms, 48 k-points, bands at 1 k-point): 1.8 min on 32 vCPUs (AMD EPYC).", "Our DFT code, r²SCAN single point with band energies (10 atoms, 48 k-points, bands at 4 k-points): 19 s on 4 vCPUs (AMD EPYC).", "Our DFT code, r²SCAN DFPT Γ-point phonons, permittivity and Born charges with their ground state (10 atoms, 48 k-points, 324-point k-mesh for the density and further k-points of its own for the field's response): 2.6 min on 16 vCPUs (AMD EPYC).", "pydefect, finite-size charge corrections, 13 runs: 2 to 4 s each on 4 vCPUs, summing to 31 s.", "Its runs, timed or not, include those on the perfect crystal, and any on an element, but not those behind its hull of competing phases."]}}